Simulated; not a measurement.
{"formula": "BaGa2Si2O8", "space_group": "C2/c", "property": "the electronic and static permittivities, Born charges and optical vibrations at Γ", "method": {"name": "the dielectric response, starting from the crystal as relaxed in r²SCANh", "program": "our DFT code", "run_in": "r²SCANh", "as_run": ["Our DFT code calculated the response to a field and the vibrations at Γ by perturbation theory in r²SCANh, for the relaxed crystal. The force constants come from a coarser k-mesh than usual, and are corrected by the change that r²SCAN shows between the two."], "by_quantity": ["birefringence: r²SCANh, of the electrons alone, at long wavelengths; in size", "refractive index: r²SCANh, of the electrons alone, at long wavelengths"], "in_general": "Perturbation theory gives the electronic permittivity and, except in most magnets, the Born charges. Where it can't take the ground state's functional, another stands in. Harmonic vibrations give the ions' part. Against measurements, r²SCAN's electronic permittivity was typically 5% off (HSE06's 2%), at worst 31% high or 66% low, and the top frequency 3%. Across 120 crystals, r²SCAN's static permittivity was typically 4% off below 20, and 21% above. Our DFT code gives the electrons' response and force constants. A repeat uses VASP. Our own scripts take slopes where runs give only forces or Berry phases, impose symmetry and sum rules, find the modes, and apply Gonze and Lee's formulas."}, "notes": ["Our DFT code calculated the response to a field and the vibrations at Γ by perturbation theory in r²SCANh, for the relaxed crystal. The force constants come from a coarser k-mesh than usual, and are corrected by the change that r²SCAN shows between the two."], "values": {"electronic_permittivity": 2.62, "static_permittivity": 7.8, "refractive_index": 1.62, "birefringence": 0.017, "lowest_optical_vibration_at_Γ_in_cm⁻¹": 47, "highest_vibration_at_Γ_without_the_longitudinal_shift_in_cm⁻¹": 1095, "highest_vibration_at_Γ_with_the_longitudinal_shift_in_cm⁻¹": 1115}, "structure": {"cell": {"a": 13.473, "b": 13.223, "c": 8.736, "beta": 100.85}, "sites": [["Ba", "8f", 0.1862, 0.25, 0.2157], ["Ga", "8f", 0.0763, 0.1241, 0.5341], ["Ga", "8f", 0.1302, 0.4339, 0.8864], ["Si", "8f", 0.0766, 0.3621, 0.5206], ["Si", "8f", 0.1443, 0.0707, 0.9047], ["O", "8f", 0.0446, 0.3678, 0.9918], ["O", "8f", 0.0602, 0.1173, 0.9962], ["O", "8f", 0.1073, 0.2498, 0.4694], ["O", "8f", 0.1159, 0.4311, 0.3903], ["O", "8f", 0.1353, 0.0508, 0.3993], ["O", "8f", 0.137, 0.3838, 0.6954], ["O", "8f", 0.1422, 0.1184, 0.7342], ["O", "8f", 0.2498, 0.1158, 0.0043]], "relaxed_in": "r²SCANh", "starting_structure": "a measured one from the Crystallography Open Database"}, "notes_on_the_results": {"notes": ["Electronic permittivity ε∞, with the ions held: 2.62 along b, and from 2.60 to 2.65 in the plane of a and c, with a mean of 2.62. Well below the gap and above the vibrations, the mean gives a refractive index of 1.620, and the birefringence is 0.017.", "Born charges in e, as means over directions, with their range over an element's sites: Ba +2.66, Ga +2.77 to +2.78, Si +3.10 to +3.14, O −1.90 to −1.71.", "Static permittivity, with the ions free and the cell held: 7.59 along b, and from 6.16 to 9.50 in the plane of a and c, with a mean of 7.75. Of the 5.13 that the ions add to the mean, 1.09 comes from the vibration at 63 cm⁻¹ (kinetic energy 55% Ba, 26% O and 13% Ga) and 0.55 from that at 100 cm⁻¹ (56% Ba, 28% O and 12% Ga). The lowest vibration that adds 0.1 or more is at 50 cm⁻¹ (58% Ba, 21% O and 15% Ga), and adds 0.19. The polar vibrations' mean frequency, weighted by what each adds and taken over inverse squares, is 99 cm⁻¹.", "Optical vibrations at Γ, without the longitudinal shift, run from 47 to 1095 cm⁻¹, and number 153. The lowest one's kinetic energy is 77% Ba and 16% O, and the highest one's 68% O and 32% Si. With the field that a long polar wave brings, the highest frequency in any direction is 1115 cm⁻¹."]}, "run_times": {"this_calculation": ["Our DFT code, r²SCANh DFPT Γ-point phonons with their ground state (52 atoms, 9 k-points): 2.6 h on 32 vCPUs (AMD EPYC).", "Our DFT code, r²SCAN DFPT Γ-point phonons with their ground state, 2 runs (52 atoms): 2.4 min (9 k-points) and 6.5 min (18 k-points) on 16 vCPUs (Intel Xeon).", "Our DFT code, r²SCANh single point (52 atoms, 4 k-points): 18 s on 16 vCPUs (AMD EPYC).", "Our DFT code, r²SCANh DFPT permittivity and Born charges with their ground state (52 atoms, 4 k-points): 13 min on 32 vCPUs (Intel Xeon).", "Together these used 92 vCPU-hours."]}}